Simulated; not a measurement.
{"formula": "Ca3Al4Si2", "space_group": "C2/m", "property": "orbital make-up of the electronic states", "method": {"name": "r²SCAN, with Löwdin's projections of the states", "program": "our DFT code", "known_error": "In our tests on 61 crystals, our DFT code and VASP agreed within 0.05 eV on a centre and 1 point on a share nine times in ten, but another choice of orbitals often changes a share by 10 to 60% of itself, and typically moves a centre by 0.1 eV, or by 0.3 for an early metal's d and 0.7 for a metal's p."}, "notes": ["Our DFT code projects the states on free atoms' orbitals, made orthogonal by Löwdin's method, and our own script averages over energy, so counts and shares are approximate.", "A shell's centre is the mean energy of the middle 80% of its filled states, over all its element's atoms, and its marks are the means around their 10% and 90% points. Its count includes its share of the bonds, so a formally empty shell has one too.", "Energies are from the Fermi level, and states are counted down to −17 eV. A shell may have gaps between its marks, so its centre is a mean and needn't be a level. Weight in a distant band can pull a mark far out, and the centre too.", "Densities of states are of both spins, and are converged to about 5%, except beside narrow peaks and in dips. Those at the Fermi level are averaged over about 0.1 eV, so beside a steep edge they take in its tail.", "The rest of the states lies in shells that aren't named, such as most elements' outer s, or in no orbital, as between the atoms. Most metals' empty p shells aren't projected on, so their neighbours' counts and shares take in part of that weight.", "The empty d shell of Ca is projected on for the shares, and not for the counts.", "The d shell of Ca is wide enough to take in part of the neighbours' states, so its weight at the Fermi level can be too high."], "caution": "The crystal's structure or ground state is in some doubt; see the notes after the results.", "structure": {"cell": {"a": 11.571, "b": 4.256, "c": 8.617, "beta": 98.83}, "sites": [["Ca", "2a", 0, 0, 0], ["Ca", "4i", 0.3296, 0, 0.3388], ["Al", "4i", 0.0459, 0, 0.3766], ["Al", "4i", 0.2685, 0, 0.9327], ["Si", "4i", 0.3854, 0, 0.7194]], "relaxed_in": "r²SCAN", "starting_structure": "a calculated one from the Alexandria database"}, "values": {"filled_shells": {"Al 3p": {"electrons_per_atom": 2.7, "centre_eV": -2.67, "lower_mark_eV": -7.1, "upper_mark_eV": -0.6}, "Si 3p": {"electrons_per_atom": 3.5, "centre_eV": -2.91, "lower_mark_eV": -5.8, "upper_mark_eV": -1.1}}, "states_at_the_fermi_level_per_eV_per_atom": 0.31, "mean_states_per_eV_per_atom_in_ranges_from_the_fermi_level": {"−1.5 to 0 eV": 0.37, "−0.3 to 0 eV": 0.3, "0 to 0.3 eV": 0.29, "0 to 1.5 eV": 0.37}, "shares_at_the_fermi_level_percent": {"Ca 3d": 42, "Al 3p": 38, "Si 3p": 10, "the rest": 11}, "states_at_the_fermi_level_per_eV_per_atom_of_its_element": {"Ca 3d": 0.38, "Al 3p": 0.26, "Si 3p": 0.13}}, "ground_state": {"method": "r²SCAN", "program": "our DFT code", "energy_above_hull_meV_per_atom": 41, "magnetic_order": "none"}, "notes_on_the_results": {"notes": ["Within 1.5 eV of the Fermi level the density of states, per eV and atom and averaged over about 0.1 eV, is highest (0.46) at +1.25 eV. Within 1.5 eV of the Fermi level it is lowest (0.25) at −0.30 eV.", "The remaining notes are on the crystal's structure and ground state.", "Another structure of this formula, one from Alexandria in space group P-62m, lies 19 meV per atom below the crystal."]}, "run_times": {"this_property": ["Our DFT code, r²SCAN single point with density of states, 2 runs (9 atoms, 324 k-points, 2,312-point k-mesh for the density of states): 43 s each on 16 vCPUs (Intel Xeon).", "Of these, the runs added for the analysis of the shells (methods run: r²SCAN) used 11 vCPU-minutes.", "Of these, the runs added for the analysis of the Fermi level (methods run: r²SCAN) used 11 vCPU-minutes.", "A calculation may also rest on runs that weren't added for it."]}}